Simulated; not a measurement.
{"material": "amorphous SiO₂/largely crystalline HfO₂ with an oxide layer of 75% Li and 25% Sc", "family": "dipole layers between amorphous silica and largely crystalline hafnia", "design": {"dopant": "Li", "codopant": "Sc", "share": 25}, "added_cations_1e14_per_cm2": {"Li": 5.44, "Sc": 1.81}, "method": "Learned potentials made this structure. NEP89 quenched the two films, and PET-MAD relaxed them, and then, with every mass set to 25 u, melted the middle of the stack at 5000 K, held it at 3200 K for 4.5 ps, cooled it to 1400 K in 9 ps and then to 100 K, and relaxed it. r²SCAN at 500 eV (PAW, Γ point, dipole correction) then relaxed it for up to 12 steps, towards 0.12 eV/Å. Atoms tagged 0 stayed where the potentials put them, and those tagged 2 moved as one body. The undoped stacks' and crystalline oxides' values were calculated beforehand in the DFT code, with the same PAW files. A threshold shift is the vacuum step of a blank, which is the same stack with a layer of HfO₂, less this stack's.", "check_against_measurements": "This method missed its check: for six elements, differences between mean shifts were 0.32 V off, where 0.25 was allowed and predicting no change gives 0.44. That supports a large change's direction, and not its size. The other quantities are unchecked. No measured shift was compared for Li. Measured with Sc alone, in other stacks: −0.05 V for a whole film of its oxide, with fixed charge taken out (Adachi et al., ECS Transactions 11(4), 157, 2007).", "limits": "There is no silicon channel, gate metal or fixed charge, and the layer was put at the interface by hand. The potentials have no explicit long-range electrostatics. PET-MAD's energies favour large dipoles more than r²SCAN's do, so it probably exaggerates differences between layers. The slab's free faces can set its gap. The melt's height is fixed by an assumed volume for each oxide, which the added thickness mostly repeats.", "note": "This is one small glass. Its step scatters from glass to glass by 0.6 to 1.2 V, depending on the layer, so only the mean of many is a prediction. A state's shares are as the DFT code divides it among the atoms, and another division would give other shares.", "zero_of_the_shifts": "The blank only adds HfO₂ to HfO₂, which should shift nothing, yet its vacuum step lies 0.26 ± 0.05 V from that of the stack with no layer, for an unknown cause. So the zero of these shifts is unsure by about that much, and those from the blank were mostly more negative than the measured ones.", "threshold_shift_of_all_cells_V": {"mean": -0.676, "standard_error": 0.066, "cells": 127, "mean_from_the_stack_with_no_layer": -0.414}, "r2SCAN": {"vacuum_step_hafnia_less_silica_eV": -0.826, "slab_gap_eV": 4.204, "highest_filled_state_shares": {"O": 0.95, "Si": 0.0, "Hf": 0.05, "Li": 0.0, "Sc": 0.0}, "lowest_empty_state_shares": {"O": 0.46, "Si": 0.0, "Hf": 0.44, "Li": 0.01, "Sc": 0.08}, "threshold_shift_V": -0.124, "largest_force_left_eV_per_angstrom": 0.083, "dopants": {"Li": {"effective_coordination_number": 3.14, "oxygen_bond_angstrom": 1.931, "share_of_its_oxygens_on_Si": 0.53, "share_of_its_oxygens_on_Hf": 0.68}, "Sc": {"effective_coordination_number": 5.15, "oxygen_bond_angstrom": 2.087, "share_of_its_oxygens_on_Si": 0.33, "share_of_its_oxygens_on_Hf": 0.89}}, "Si_O_Si_bridges": 43, "oxygens_on_one_Si": 11, "O_O_bonds": 0}, "structure_from_the_learned_potentials": {"cell_angstrom": [10.5, 10.5, 28.0], "elements": "O O O O Si O O Si O O O Si O O Si O O Si O O O O O O O O O O Si O Si O Si O O Si O Si O O O O Si O Si O O Si O O Si Si Si O O Si O O O O O Si Si O Si Si O Si Si Si O O O O O O O O O O Hf Hf Hf Hf Hf O Hf O O Hf Hf O O O O O O O O Hf O O O Hf Hf O Hf O O Hf Hf O Hf O O Hf O O O O O O Hf O O Hf Hf Hf O O Hf Hf Hf O Hf O O O O O O O O O Li O O Li Li O O Li Sc Sc Li Li O O", "tags": "01000010101100001000110010110110011101110110101010101000111111100011011021212121222121112212122222112212122111122221211112211211211122221111122111111111111111", "positions_angstrom": [[1.927, 1.31, 7.803], [3.35, 3.723, 12.683], [3.949, 4.829, 6.032], [0.362, 1.265, 5.682], [1.901, 1.433, 6.17], [4.692, 8.739, 5.548], [6.191, 5.033, 13.331], [2.369, 4.428, 6.162], [9.462, 1.401, 11.433], [0.579, 6.617, 7.606], [0.404, 8.16, 9.792], [6.843, 5.508, 11.895], [9.398, 4.539, 7.383], [5.057, 4.369, 8.232], [8.849, 8.543, 6.228], [2.846, 0.21, 5.656], [10.499, 5.16, 9.679], [0.757, 1.27, 8.919], [10.086, 7.746, 5.506], [2.122, 8.178, 6.027], [4.903, 8.983, 12.218], [8.412, 5.473, 12.1], [7.41, 8.107, 5.595], [7.438, 3.297, 8.608], [5.271, 2.491, 10.043], [5.612, 6.641, 6.841], [4.809, 7.955, 9.754], [2.948, 1.612, 14.293], [5.364, 5.053, 6.802], [10.229, 4.071, 11.794], [2.82, 2.22, 12.781], [6.166, 9.104, 7.666], [8.04, 3.655, 7.131], [1.134, 2.114, 12.683], [8.766, 6.877, 10.192], [9.328, 8.125, 9.343], [9.86, 1.13, 8.115], [9.804, 10.397, 10.904], [3.475, 1.296, 11.6], [0.819, 2.56, 9.928], [2.357, 2.89, 5.608], [2.175, 8.387, 11.942], [8.269, 1.74, 15.72], [6.804, 4.389, 6.32], [0.123, 2.6, 11.41], [1.598, 4.3, 7.617], [7.859, 5.045, 16.669], [5.981, 8.136, 6.358], [7.509, 9.39, 13.038], [1.528, 5.65, 5.407], [4.927, 1.153, 10.839], [9.491, 1.085, 6.528], [6.043, 3.715, 9.364], [8.904, 10.156, 6.076], [3.611, 9.394, 7.854], [0.962, 7.053, 6.088], [0.087, 8.372, 14.982], [0.264, 6.646, 11.883], [8.699, 9.538, 10.038], [0.682, 0.097, 10.03], [6.363, 4.688, 10.601], [6.008, 9.982, 12.949], [4.916, 7.596, 11.338], [8.875, 8.168, 7.802], [4.966, 9.235, 8.745], [0.256, 5.11, 8.121], [6.442, 7.068, 11.614], [9.74, 5.59, 11.101], [3.306, 9.262, 6.254], [0.726, 8.162, 11.414], [5.041, 0.016, 9.709], [8.444, 2.309, 6.308], [2.54, 6.562, 22.531], [2.636, 0.222, 18.882], [2.536, 1.313, 22.534], [1.114, 0.637, 16.508], [6.038, 9.002, 22.59], [7.362, 9.333, 16.194], [4.285, 1.353, 20.58], [2.253, 6.079, 14.101], [9.539, 5.191, 21.059], [4.288, 2.606, 22.164], [0.789, 7.855, 22.161], [0.699, 1.888, 15.104], [7.787, 7.855, 22.161], [5.346, 10.205, 14.403], [0.189, 6.967, 18.49], [9.571, 10.471, 18.985], [7.787, 1.355, 20.579], [0.788, 2.605, 22.162], [6.779, 5.922, 15.201], [2.539, 9.003, 22.593], [8.094, 7.118, 14.61], [0.79, 4.077, 20.773], [0.784, 1.354, 20.578], [2.539, 3.754, 22.591], [9.537, 6.559, 22.532], [7.786, 6.605, 20.577], [3.392, 6.187, 16.626], [1.592, 7.212, 15.576], [6.036, 6.562, 22.531], [9.538, 3.751, 22.585], [4.02, 6.396, 11.916], [2.541, 10.441, 21.064], [8.743, 9.025, 14.672], [6.038, 1.313, 22.534], [6.038, 5.192, 21.06], [4.365, 0.257, 16.64], [9.464, 5.345, 18.934], [4.038, 5.309, 13.716], [7.662, 6.151, 18.29], [7.788, 9.328, 20.774], [6.038, 10.442, 21.064], [9.539, 8.999, 22.585], [6.039, 3.753, 22.588], [7.928, 9.913, 18.106], [4.286, 6.603, 20.574], [8.863, 7.862, 18.182], [1.458, 8.234, 17.612], [4.228, 2.718, 17.484], [6.166, 7.053, 17.019], [4.288, 4.076, 20.774], [4.288, 7.854, 22.161], [6.175, 10.476, 18.928], [9.188, 0.585, 14.911], [7.789, 2.606, 22.162], [5.167, 8.706, 15.924], [2.518, 9.832, 17.075], [4.288, 9.326, 20.775], [2.77, 5.26, 18.846], [3.019, 4.216, 16.947], [4.32, 6.642, 18.382], [9.54, 10.441, 21.062], [0.792, 9.328, 20.775], [2.539, 5.191, 21.061], [7.788, 4.078, 20.772], [6.796, 2.111, 15.187], [4.368, 4.054, 15.314], [5.906, 5.424, 18.96], [10.175, 9.304, 12.082], [0.508, 5.987, 16.802], [9.539, 1.309, 22.534], [0.787, 6.602, 20.577], [1.487, 3.394, 16.062], [8.206, 2.232, 18.968], [9.462, 2.88, 15.601], [5.145, 7.074, 14.67], [8.007, 8.086, 11.661], [9.768, 4.541, 16.462], [3.039, 8.745, 15.366], [4.208, 8.536, 17.794], [2.142, 6.471, 12.234], [4.838, 1.887, 15.436], [4.469, 1.079, 18.55], [3.174, 9.178, 13.277], [0.691, 0.903, 18.722], [8.092, 1.312, 17.298], [5.988, 0.836, 12.036]]}, "structure_after_r2SCAN": {"cell_angstrom": [10.5, 10.5, 28.0], "elements": "O O O O Si O O Si O O O Si O O Si O O Si O O O O O O O O O O Si O Si O Si O O Si O Si O O O O Si O Si O O Si O O Si Si Si O O Si O O O O O Si Si O Si Si O Si Si Si O O O O O O O O O O Hf Hf Hf Hf Hf O Hf O O Hf Hf O O O O O O O O Hf O O O Hf Hf O Hf O O Hf Hf O Hf O O Hf O O O O O O Hf O O Hf Hf Hf O O Hf Hf Hf O Hf O O O O O O O O O Li O O Li Li O O Li Sc Sc Li Li O O", "tags": "01000010101100001000110010110110011101110110101010101000111111100011011021212121222121112212122222112212122111122221211112211211211122221111122111111111111111", "positions_angstrom": [[1.927, 1.31, 7.803], [3.496, 3.666, 12.553], [3.949, 4.829, 6.032], [0.362, 1.265, 5.682], [1.901, 1.433, 6.17], [4.692, 8.739, 5.548], [6.323, 4.977, 13.229], [2.369, 4.428, 6.162], [9.534, 1.421, 11.462], [0.579, 6.617, 7.606], [0.476, 8.182, 9.77], [6.929, 5.479, 11.794], [9.398, 4.539, 7.383], [5.057, 4.369, 8.232], [8.849, 8.543, 6.228], [2.846, 0.21, 5.656], [10.534, 5.124, 9.673], [0.757, 1.27, 8.919], [10.086, 7.746, 5.506], [2.122, 8.178, 6.027], [5.042, 8.986, 12.127], [8.488, 5.305, 11.965], [7.41, 8.107, 5.595], [7.438, 3.297, 8.608], [5.258, 2.494, 9.989], [5.612, 6.641, 6.841], [4.854, 7.931, 9.715], [3.113, 1.54, 14.178], [5.364, 5.053, 6.802], [10.455, 4.099, 11.838], [2.944, 2.178, 12.69], [6.166, 9.104, 7.666], [8.04, 3.655, 7.131], [1.261, 2.067, 12.638], [8.862, 6.893, 10.189], [9.397, 8.138, 9.328], [9.86, 1.13, 8.115], [9.855, 10.414, 10.926], [3.516, 1.218, 11.502], [0.846, 2.56, 9.914], [2.357, 2.89, 5.608], [2.283, 8.362, 11.879], [8.505, 1.694, 15.519], [6.804, 4.389, 6.32], [0.216, 2.607, 11.422], [1.598, 4.3, 7.617], [8.17, 5.051, 16.394], [5.981, 8.136, 6.358], [7.665, 9.451, 12.841], [1.528, 5.65, 5.407], [4.978, 1.151, 10.782], [9.491, 1.085, 6.528], [6.04, 3.71, 9.335], [8.904, 10.156, 6.076], [3.611, 9.394, 7.854], [0.962, 7.053, 6.088], [0.323, 8.33, 14.806], [0.347, 6.658, 11.862], [8.772, 9.544, 10.046], [0.718, 0.103, 10.032], [6.343, 4.712, 10.533], [6.156, 10.004, 12.819], [5.028, 7.576, 11.29], [8.875, 8.168, 7.802], [4.966, 9.235, 8.745], [0.256, 5.11, 8.121], [6.562, 7.052, 11.551], [9.854, 5.566, 11.101], [3.306, 9.262, 6.254], [0.819, 8.165, 11.385], [5.118, 0.013, 9.671], [8.444, 2.309, 6.308], [2.827, 6.456, 22.301], [2.91, 0.129, 18.682], [2.823, 1.207, 22.304], [1.329, 0.536, 16.351], [6.324, 8.896, 22.359], [7.665, 9.269, 15.951], [4.572, 1.246, 20.349], [2.389, 5.97, 13.946], [9.825, 5.085, 20.829], [4.575, 2.499, 21.934], [1.076, 7.748, 21.931], [0.911, 1.812, 14.969], [8.074, 7.749, 21.931], [5.548, 10.208, 14.289], [0.459, 6.874, 18.286], [9.862, 10.368, 18.756], [8.074, 1.249, 20.349], [1.075, 2.498, 21.932], [7.059, 5.948, 14.977], [2.825, 8.897, 22.363], [8.312, 7.126, 14.243], [1.076, 3.97, 20.543], [1.071, 1.248, 20.347], [2.825, 3.648, 22.361], [9.824, 6.453, 22.301], [8.072, 6.498, 20.346], [3.69, 6.044, 16.398], [1.807, 7.164, 15.389], [6.323, 6.455, 22.301], [9.825, 3.644, 22.354], [4.147, 6.366, 11.851], [2.827, 10.335, 20.834], [9.009, 9.018, 14.398], [6.324, 1.206, 22.304], [6.325, 5.085, 20.83], [4.596, 0.159, 16.473], [9.732, 5.248, 18.711], [4.191, 5.239, 13.635], [7.951, 6.076, 18.058], [8.074, 9.222, 20.543], [6.325, 10.335, 20.834], [9.825, 8.893, 22.355], [6.325, 3.647, 22.358], [8.224, 9.829, 17.874], [4.573, 6.496, 20.344], [9.143, 7.78, 17.968], [1.728, 8.138, 17.427], [4.483, 2.614, 17.3], [6.461, 7.016, 16.81], [4.574, 3.97, 20.544], [4.574, 7.747, 21.931], [6.459, 10.348, 18.695], [9.444, 0.548, 14.712], [8.075, 2.499, 21.932], [5.426, 8.662, 15.756], [2.754, 9.753, 16.88], [4.575, 9.22, 20.545], [3.04, 5.165, 18.64], [3.251, 4.098, 16.792], [4.601, 6.531, 18.153], [9.826, 10.335, 20.832], [1.079, 9.221, 20.545], [2.825, 5.084, 20.831], [8.074, 3.971, 20.542], [7.028, 2.047, 14.994], [4.523, 3.89, 15.122], [6.199, 5.324, 18.721], [10.275, 9.311, 12.094], [0.764, 5.917, 16.599], [9.825, 1.203, 22.304], [1.074, 6.496, 20.347], [1.675, 3.292, 15.99], [8.459, 2.168, 18.752], [9.679, 2.838, 15.394], [5.365, 7.042, 14.506], [8.057, 8.121, 11.538], [10.06, 4.474, 16.225], [3.265, 8.679, 15.169], [4.45, 8.418, 17.582], [2.274, 6.413, 12.112], [5.068, 1.806, 15.271], [4.753, 0.969, 18.344], [3.316, 9.171, 13.189], [0.968, 0.817, 18.491], [8.359, 1.243, 17.09], [6.063, 0.887, 11.96]]}, "run_times": ["melt and quench of 2 cells with the learned potential PET-MAD, 64 runs (158 atoms): 2,094 to 6,253 s each on 4 vCPUs (AMD EPYC, Intel Xeon).", "r²SCAN relaxation, 127 runs (158 atoms): 86 to 1,004 s each on 16 vCPUs (AMD EPYC, Intel Xeon).", "HSE06 single point, 4 runs (158 atoms): 359 to 595 s each on 16 vCPUs (AMD EPYC, Intel Xeon)."]}